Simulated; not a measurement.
{"formula": "Ba2As", "space_group": "Fm-3m", "property": "plasma frequency and Fermi velocity", "method": {"name": "r²SCAN+rVV10", "program": "The DFT code and BoltzTraP2 26.3.1", "known_error": "In our tests on 28 metals, its plasma frequencies missed the measured ones by 13% in the median and were mostly too high, most of all in the magnets Fe and FeSn, at 1.7 and 2.6 times the measured."}, "notes": ["BoltzTraP2 interpolated the bands from 266 irreducible k-points. The sums over the Fermi surface are at 300 K, without spin–orbit coupling, averaged over magnetic domains. The plasma frequency is Drude's, unscreened. All electrons are taken to have one mean free path λ, which isn't calculated. Correlations that make electrons heavier are left out.", "These are the figures of the magnetic order that is given, and can change much with that order."], "caution": "The crystal's structure or ground state is in some doubt; see the notes after the results.", "values": {"plasma_frequency_eV": 1.04, "rms_fermi_velocity_1e5_m_per_s": 2.24, "resistivity_times_mean_free_path_1e-16_ohm_m2": 115}, "structure": {"cell": {"a": 7.804}, "sites": [["Ba", "8c", 0.25, 0.25, 0.25], ["As", "4a", 0, 0, 0]], "relaxed_in": "r²SCAN+rVV10", "starting_structure": "a calculated one from the Alexandria database"}, "ground_state": {"method": "r²SCAN+rVV10", "program": "dft", "energy_above_hull_meV_per_atom": 13, "magnetic_order": "antiferromagnetic"}, "notes_on_the_results": {"notes": ["On their own k-mesh, these sums have 0.32 states per eV and atom at the Fermi level.", "The remaining notes are on the crystal's structure and ground state.", "Each spin is spread over several atoms or lies between them. The spin density's absolute value adds up to 0.59 μB per formula unit, and the moments within atomic spheres, without their signs, to 0.06. The state that counts as parallel spins has a net moment of 0.56 μB per formula unit. DFT often gives a metal weak moments that the real one lacks, so this one's may not be real.", "In its magnetic order, a distortion strains the crystal by up to 0.5% and shifts atoms by up to 0.02 Å, which is averaged out in the structure that is given."]}, "run_times": {"this_property": ["r²SCAN+rVV10 single point with band energies, 5 runs (6 atoms, 864 k-points, spin-polarised): from 56 s (bands at 98 k-points) to 1.8 min (bands at 320 k-points) on 4 vCPUs (Intel Xeon), summing to 7.8 min.", "BoltzTraP2, band interpolation and Boltzmann transport, 3 runs (6 atoms, 10 bands): from 2 s (98 irreducible k-points) to 4 s (266 irreducible k-points) on 4 vCPUs (AMD EPYC), summing to 10 s.", "Together these used 32 vCPU-minutes."]}}